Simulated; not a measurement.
{"formula": "TlMnFe2Cl8", "space_group": "P1", "property": "refractive index and optical absorption", "method": {"name": "r²SCAN+U+rVV10 by independent particles, moved to HSE06's gap, without excitons, local fields, phonons or spin–orbit coupling", "program": "dft", "known_error": "We have no test on magnets, and in our tests on 54 other crystals with direct gaps over 1.2 eV, it missed the refractive index measured below the gap by 3% on average."}, "notes": ["In a magnet one shift for all transitions is crude, and those within an ion's own shell, which colour many such crystals, are missing. If p, d or f levels of Tl form a band edge, spin–orbit coupling mixes them, which can brighten a weak or forbidden transition, though not one that parity forbids, and can shrink the spread between polarisations.", "The onsets share the error of HSE06's gap. In our tests on 44 magnetic insulators of 3d metals, HSE06 missed the measured gap, mostly an edge of absorption, by 0.7 eV on average, and was usually too wide.", "Coordinates of k are in the reciprocal axes of the conventional cell.", "The remaining notes are on the crystal's structure and ground state.", "In our tests on five chlorides and bromides, the gap in r²SCAN with a U was up to 1.5 eV too narrow.", "r²SCAN+U+rVV10 can choose the wrong magnetic order, or give one to a crystal that really has none.", "With a U, an order of the d orbitals can distort a crystal far more than it really does."], "caution": "The crystal's structure or ground state is in some doubt; see the notes after the results.", "structure": {"cell": {"a": 6.14, "b": 6.144, "c": 9.034, "alpha": 82.67, "beta": 83.17, "gamma": 70.56}, "sites": [["Tl", "1a", 0, 0, 0], ["Mn", "1a", 0.0007, 0.9652, 0.4764], ["Fe", "1a", 0.3689, 0.3352, 0.2689], ["Fe", "1a", 0.5983, 0.5602, 0.7008], ["Cl", "1a", 0.2132, 0.6867, 0.6964], ["Cl", "1a", 0.238, 0.2056, 0.5011], ["Cl", "1a", 0.2646, 0.7423, 0.2797], ["Cl", "1a", 0.3324, 0.2648, 0.0356], ["Cl", "1a", 0.6959, 0.6328, 0.9085], ["Cl", "1a", 0.7155, 0.1765, 0.691], ["Cl", "1a", 0.7447, 0.7135, 0.4927], ["Cl", "1a", 0.7762, 0.2437, 0.2828]], "relaxed_in": "r²SCAN+U+rVV10 (U = 1.7 eV on Mn and 2.5 eV on Fe)", "starting_structure": "a calculated one from the Alexandria database"}, "values": {"refractive_index_at_long_wavelengths": 1.91, "electronic_permittivity": 3.66, "refractive_index_at_589_nm": 2.0, "refractive_index_at_589_nm_by_polarisation": {"at 41° from c": 1.99, "at 51° from a": 1.99, "at 39° from b": 2.01}, "birefringence_at_long_wavelengths": 0.047, "birefringence_at_589_nm": 0.027, "abbe_number": null, "onset_of_direct_absorption_at_1_per_μm_eV": 1.7, "onset_above_band_gap_eV": 0.2, "onset_of_direct_absorption_at_10_per_μm_eV": 2.75, "direct_absorption_at_589_nm_per_μm": 0, "efficiency_of_an_ideal_solar_cell_0.5_μm_thick_by_direct_absorption_percent": 16.0}, "ground_state": {"method": "r²SCAN+U+rVV10", "program": "dft", "energy_above_hull_meV_per_atom": 59, "magnetic_order": "ferrimagnetic", "kind_of_order_is_decided_in_this_method": false}, "notes_on_the_results": {"notes": ["Every transition is moved up by 0.55 eV, which makes the least direct gap 1.53 eV, as in HSE06. The band gap in HSE06 is 1.50 eV, and without phonons nothing is absorbed between the two.", "The transition across r²SCAN+U+rVV10's least direct gap, at the zone-boundary point k = (0, 0.5, 0.5), is forbidden or nearly so: its Kane energy 2|p|²/m is under 0.01 eV. No transition at that point up to 3.0 eV higher has a mean Kane energy of 1 eV.", "Some polarisation reaches 1 per μm at 1.68 eV, and at 1.84 eV all of them do, a spread of 0.15 eV. The first polarisation lies at 39° from c and the last at 14° from b, 42° apart. In between, the strongest absorption falls back to 1.1 per μm, at 1.80 eV.", "Up to 9 eV, the mean ε₂, smoothed by 0.1 eV, has peaks of 0.28 at 1.8 eV, 1.4 at 2.8 eV, 1.3 at 4.0 eV and 3.3 at 7.2 eV.", "The mean index rises by 0.2049 from 656 to 486 nm, for an Abbe number of 4.9, which doesn't count, since the crystal absorbs at or near those wavelengths.", "Sunlight (AM1.5G) offers 28.9 mA/cm² above the band gap of 1.50 eV, of which a film 500 nm thick on a mirror, with no reflection at its front, absorbs 14.6. With only the radiative loss of a perfect absorber with that gap, a film's efficiency would be 16.0%.", "The remaining notes are on the crystal's structure and ground state.", "The crystal's relaxation began in space group C2/m with 12 atoms in the primitive cell, and didn't keep that symmetry.", "The magnetic order is undecided, since the lowest states are too close to rank with confidence."]}, "run_times": {"this_property": ["HSE06 single point with band energies (12 atoms, 24 k-points, bands at 5 k-points, spin-polarised): 85 s on 16 vCPUs (Intel Xeon).", "r²SCAN+U+rVV10 single point with independent-particle optics (12 atoms, 140 k-points, 133 bands, k·p interpolation between the k-points, spin-polarised): 5.6 min on 16 vCPUs (Intel Xeon).", "r²SCAN+U+rVV10 single point with independent-particle optics (12 atoms, 140 k-points, 1 k-point for the optics, 34 empty bands, spin-polarised): 4.2 min on 16 vCPUs (Intel Xeon).", "Together these used 3.0 vCPU-hours."]}}